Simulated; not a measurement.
{"formula": "Hg2Mo2O7", "space_group": "P-1", "property": "electronic permittivity and Born charges", "method": {"name": "HSE06 perturbation theory, with the ions held, on the structure from r²SCAN", "program": "dft", "known_error": "In our tests of HSE06 on 19 crystals without moments, the electronic permittivity was typically 2% from the measured one, and at worst 35% too low."}, "notes": ["The indices and the reflectance, at normal incidence, hold well below the gap and above the vibrations, and the polarisability is by Clausius and Mossotti's relation. A single permittivity is a mean over directions, and the single index and the reflectance follow from the mean electronic permittivity. The principal indices are listed lowest first, and the birefringence is their spread.", "Tensors have x along a and y in the plane of a and b, and a Born tensor is that of the atom at its site's listed position, with a row for each direction of the field. An element's sites are numbered in the structure's order.", "The structure's stability wasn't tested in HSE06.", "The values leave out spin–orbit coupling.", "The remaining notes are on the crystal's structure and ground state.", "The gap in r²SCAN is typically 20 to 30% too narrow, by our tests."], "structure": {"cell": {"a": 7.075, "b": 7.173, "c": 8.173, "alpha": 64.68, "beta": 66.87, "gamma": 67.11}, "sites": [["Hg", "2i", 0.1259, 0.3249, 0.3792], ["Hg", "2i", 0.3172, 0.173, 0.6335], ["Mo", "2i", 0.2004, 0.6219, 0.8787], ["Mo", "2i", 0.3098, 0.8728, 0.1367], ["O", "2i", 0.0344, 0.5, 0.8364], ["O", "2i", 0.0963, 0.0955, 0.1646], ["O", "2i", 0.2031, 0.7855, 0.0094], ["O", "2i", 0.2685, 0.6836, 0.3548], ["O", "2i", 0.3234, 0.7524, 0.6536], ["O", "2i", 0.3991, 0.3923, 0.9458], ["O", "2i", 0.4692, 0.0455, 0.8487]], "relaxed_in": "r²SCAN", "starting_structure": "a calculated one from the Materials Project"}, "values": {"electronic_permittivity": 4.97, "refractive_index": 2.23, "principal_refractive_indices": [2.025, 2.154, 2.487], "birefringence": 0.461, "reflectance_below_the_gap": 0.145, "electronic_polarisability_Å3_per_formula_unit": 22.6, "electronic_permittivity_tensor": [[5.39, 0.09, 0.98], [0.09, 4.57, -0.15], [0.98, -0.15, 4.96]], "born_charges_e": [{"site": "Hg1", "mean": 1.62, "tensor": [[1.8, -0.41, 0.83], [0.11, 1.06, 0.01], [0.6, -0.23, 2.01]]}, {"site": "Hg2", "mean": 1.78, "tensor": [[2.06, -0.17, 0.82], [-0.12, 1.16, -0.07], [0.67, -0.28, 2.11]]}, {"site": "Mo1", "mean": 6.46, "tensor": [[7.06, 1.78, 0.89], [0.29, 6.74, -0.91], [1.32, 0.66, 5.59]]}, {"site": "Mo2", "mean": 6.57, "tensor": [[7.46, 0.75, 0.12], [0.69, 6.88, -0.04], [1.55, -0.26, 5.36]]}, {"site": "O1", "mean": -2.84, "tensor": [[-4.22, -1.03, -1.01], [-0.86, -1.61, 0.25], [-1.27, -0.34, -2.68]]}, {"site": "O2", "mean": -2.21, "tensor": [[-1.93, 1.39, -0.16], [1.48, -3.93, -0.19], [-0.25, -0.02, -0.78]]}, {"site": "O3", "mean": -2.99, "tensor": [[-3.48, -2.49, -2.01], [-2.07, -3.13, -1.7], [-1.88, -1.86, -2.35]]}, {"site": "O4", "mean": -1.72, "tensor": [[-1.1, -0.27, 0.65], [-0.23, -1.42, 0.91], [0.26, 1.01, -2.65]]}, {"site": "O5", "mean": -1.76, "tensor": [[-1.27, -0.26, 0.9], [-0.21, -1.19, 0.73], [0.79, 0.54, -2.81]]}, {"site": "O6", "mean": -2.08, "tensor": [[-1.9, 1.38, -0.26], [1.63, -3.3, 0.47], [-0.61, 0.58, -1.03]]}, {"site": "O7", "mean": -2.83, "tensor": [[-4.47, -0.68, -0.77], [-0.71, -1.26, 0.54], [-1.18, 0.21, -2.77]]}]}, "ground_state": {"method": "r²SCAN", "program": "dft", "energy_above_hull_meV_per_atom": 0, "magnetic_order": "none"}, "run_times": {"this_property": ["HSE06 single point (22 atoms, 3×3×3 k-mesh): 33 s on 16 vCPUs (Intel Xeon).", "HSE06 DFPT permittivity and Born charges with their ground state (22 atoms, 3×3×3 k-mesh, further k-points of its own for the field's response): 3.3 min on 32 vCPUs (Intel Xeon).", "Together these used 1.9 vCPU-hours."]}}